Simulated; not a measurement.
{"formula": "Bi2MnRuO8", "space_group": "Cmmm", "property": "orbital make-up of the electronic states", "method": {"name": "r²SCAN+U (U = 1.7 eV on Mn), with Löwdin's projections of the states", "program": "our DFT code", "known_error": "In our tests on eleven compounds of Cr to Ni, VASP's U, which acts on other orbitals than our DFT code's, gave the d states 1 to 9 points more of the valence edge, in one made the lowest empty state another band's, and moved the d states' centre up by up to 0.4 eV and the anion's p down by up to 0.6 in the five where those were compared, while another choice of orbitals often changes a share by 10 to 60% of itself."}, "notes": ["Our DFT code projects the states on free atoms' orbitals, made orthogonal by Löwdin's method, and our own script averages over energy, so counts and shares are approximate.", "A shell's centre is the mean energy of the middle 80% of its filled states, over all its element's atoms, and its marks are the means around their 10% and 90% points. Its count includes its share of the bonds, so a formally empty shell has one too.", "What a shell has below the lowest energy that is counted, as in the 2s bands of N, O and F, is left out, so its count can be short.", "Energies are from the Fermi level, and states are counted down to −12 eV, or −17 for Bi 6s. A shell may have gaps between its marks, so its centre is a mean and needn't be a level. Weight in a distant band can pull a mark far out, and the centre too.", "The U lowers the filled states of the shell that it acts on and raises the empty ones, so these figures depend on its size.", "Densities of states are of both spins, and are converged to about 5%, except beside narrow peaks and in dips. Those at the Fermi level are averaged over about 0.1 eV, so beside a steep edge they take in its tail.", "The rest of the states lies in shells that aren't named, such as most elements' outer s, or in no orbital, as between the atoms. Most metals' empty p shells aren't projected on, so their neighbours' counts and shares take in part of that weight.", "These states are calculated without spin–orbit coupling, which would split Bi 6p.", "The remaining notes are on the crystal's structure and ground state.", "The magnetic orders were compared without spin–orbit coupling, which is strong on Ru, and can change which is lowest.", "r²SCAN+U can choose the wrong magnetic order, or give one to a crystal that really has none."], "caution": "The crystal's structure or ground state is in some doubt; see the notes after the results.", "values": {"filled_shells": {"Bi 6s": {"electrons_per_atom": 1.3, "centre_eV": -9.68, "lower_mark_eV": -11.2, "upper_mark_eV": -1.9}, "Bi 6p": {"electrons_per_atom": 1.1, "centre_eV": -5.63, "lower_mark_eV": -7.2, "upper_mark_eV": -2.9}, "Mn 3d": {"electrons_per_atom": 4.9, "centre_eV": -3.97, "lower_mark_eV": -5.9, "upper_mark_eV": -1.4}, "Ru 4d": {"electrons_per_atom": 5.8, "centre_eV": -3.85, "lower_mark_eV": -6.9, "upper_mark_eV": -0.7}, "O 2p": {"electrons_per_atom": 4.9, "centre_eV": -4.01, "lower_mark_eV": -7.0, "upper_mark_eV": -1.8}}, "states_at_the_fermi_level_per_eV_per_atom": 0.16, "mean_states_per_eV_per_atom_in_ranges_from_the_fermi_level": {"−1.5 to 0 eV": 0.29, "−0.3 to 0 eV": 0.097, "0 to 0.3 eV": 0.25, "0 to 1.5 eV": 0.33}, "shares_at_the_fermi_level_percent": {"O 2p": 47, "Ru 4d": 22, "Bi 6s": 16, "Mn 3d": 6, "Bi 6p": 1, "the rest": 8}, "states_at_the_fermi_level_per_eV_per_atom_of_its_element": {"Bi 6s": 0.15, "Bi 6p": 0.013, "Mn 3d": 0.12, "Ru 4d": 0.42, "O 2p": 0.11}}, "structure": {"cell": {"a": 6.654, "b": 6.71, "c": 6.709}, "sites": [["Bi", "4k", 0, 0, 0.2491], ["Mn", "2b", 0.5, 0, 0], ["Ru", "2c", 0.5, 0, 0.5], ["O", "4g", 0.2081, 0, 0], ["O", "4h", 0.2103, 0, 0.5], ["O", "8n", 0, 0.3193, 0.2618]], "relaxed_in": "r²SCAN+U (U = 1.7 eV on Mn)", "starting_structure": "a calculated one from the Alexandria database"}, "ground_state": {"method": "r²SCAN+U", "program": "our DFT code", "energy_above_hull_meV_per_atom": 141, "magnetic_order": "antiferromagnetic", "kind_of_order_is_decided_in_this_method": false}, "notes_on_the_results": {"notes": ["Within 1.5 eV of the Fermi level the density of states, per eV and atom and averaged over about 0.1 eV, is highest (0.73) at −0.95 eV. It stays above half of that from −1.13 to −0.73 eV. Within 1.5 eV of the Fermi level it is lowest (0.021) at the upper end of that range.", "The remaining notes are on the crystal's structure and ground state.", "The electrons with a U may settle in several states, and this is the lowest that a search found in this cell.", "The crystal comes out as a metal with its U, which suits insulators: a U favours moments, and an order of charges or orbitals that would open a gap can be missed."]}, "run_times": {"this_property": ["Our DFT code, r²SCAN+U single point with density of states (24 atoms, 6×6×6 k-mesh, 10×10×10 k-mesh for the density of states, spin-polarised): 1.7 min on 16 vCPUs (AMD EPYC)."]}}